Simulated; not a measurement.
{"formula": "SbF5", "space_group": "C2/c", "property": "band gap under pressure", "method": {"name": "r²SCAN+rVV10, from cells of slightly less and more volume with the shape and atoms relaxed, at 0 K", "program": "dft", "known_error": "In our tests of r²SCAN on nine mostly stiff crystals without moments, the gap's dE/d ln V was on average 1.0 eV from the measured one and its dE/dP 7 meV per GPa, though a soft crystal's error per GPa can be many times that."}, "notes": ["Its molecules, chains or layers are only weakly bound to one another, so the modulus, and any slope per GPa, is rough.", "The slopes leave out spin–orbit coupling, which can change them.", "The remaining notes are on the crystal's structure and ground state.", "The gap of a halide in r²SCAN+rVV10 is typically 25 to 35% too narrow, by our tests."], "caution": "Some of these results are doubtful; see the notes after them.", "values": {"gap_slope_with_pressure_meV_per_GPa": -25.7, "gap_slope_with_log_volume_eV": 0.49, "least_direct_gap_slope_with_log_volume_eV": 0.57, "hydrostatic_bulk_modulus_GPa": 19.0}, "structure": {"cell": {"a": 9.496, "b": 4.89, "c": 7.557, "beta": 113.87}, "sites": [["Sb", "4a", 0, 0, 0], ["F", "4e", 0, 0.1543, 0.25], ["F", "8f", 0.0925, 0.314, 0.959], ["F", "8f", 0.1924, 0.1523, 0.6382]], "relaxed_in": "r²SCAN+rVV10", "starting_structure": "a calculated one from the Materials Project"}, "ground_state": {"method": "r²SCAN+rVV10", "program": "dft", "energy_above_hull_meV_per_atom": 0, "band_gap_eV": 4.79, "band_gap_with_spin_orbit_eV": 4.79, "magnetic_order": "none"}, "notes_on_the_results": {"notes": ["With 2% less and more volume (steps of 0.02 in ln V), and the shape and atoms relaxed, the pressure changes by +0.42 and −0.34 GPa, which is a bulk modulus of 19.0 GPa. Each 1% of volume changes a by 0.33%, b by 0.51% and c by 0.12%, and the angles too.", "The r²SCAN+rVV10 gap changes by −9 meV when squeezed and by +11 meV when stretched, so dE/d ln V is 0.49 eV and dE/dP is −25.7 meV per GPa.", "The least direct gap changes by −11 meV when squeezed and by +11 meV when stretched, so its dE/d ln V is 0.57 eV and its dE/dP is −30.1 meV per GPa.", "A slope of under 1 eV in the volume is within the method's error, so even its sign is unsure.", "The remaining notes are on the crystal's structure and ground state.", "The crystal's relaxation moved far from the starting structure."]}, "run_times": {"this_property": ["r²SCAN+rVV10 relaxation in a fixed cell, 7 runs (12 atoms, 240 k-points): from 8 s (1 step) to 16 s (4 steps) on 16 vCPUs (AMD EPYC), summing to 91 s.", "r²SCAN+rVV10 single point with band energies, 3 runs (12 atoms, 60 k-points, bands at 66 k-points): 5 to 6 s each on 16 vCPUs (AMD EPYC), summing to 16 s.", "Together these used 29 vCPU-minutes."]}}